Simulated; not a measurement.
{"material": "amorphous C₅₀Si₅₀ at 2.591 g/cm³", "family": "covalent amorphous films", "design": {"base": "C", "second": "Si", "second_percent": 50, "third": null, "third_percent": 0, "fourth": null, "fourth_percent": 0, "packing": 100}, "nominal_atomic_percent": {"C": 50.0, "Si": 50.0}, "method": "One cell of this glass, which learned potentials quenched from the melt and DFT then relaxed. One cell's values scatter about the glass's. Springs hindered gas molecules from forming while it was hot, and where there is Si they also hinder any O from bonding to C or H. The density is an input. So fast a quench leaves far more dangling bonds than a real film has, and the composition may really crystallise or unmix. VASP then calculated the cells in r²SCAN+rVV10 at one k-point, without spin. A cell counts as relaxed if no force is over 0.15 eV/Å. A learned potential proposes how the ions follow a strain or a field, and directions in which it slides are pinned. That can leave one cell's modulus a fifth too high. The moduli are Voigt's averages, an upper bound. Neighbours are counted within 0.4 Å of the sum of their covalent radii but not across four-membered rings, and their means are over the atoms other than hydrogen. The mean bond length averages each kind of bond's median, and leaves out bonds to hydrogen. The formation energy is from the elements' crystals and molecules, whose runs had their own cutoff and k-meshes, with no correction. The electrons' responses are plain r²SCAN's. The spectrum is of independent electrons on a finer mesh, with the empty bands raised by HSE06's shift. The index is at 633 nm, from ε∞ in a finite field, with that spectrum's dispersion. A defect's absorption can pull a cell's index below √ε∞.", "check_against_measurements": {"summary": "Against measurements on deposited films, at their measured densities, this method's mean error, and its root-mean-square error in a change, were: Young's modulus 15% high and 31% (9 cases, and 4 with no value); index 31% high and 76% (10 cases, and 7 with no value); dielectric constant κ 4% low and 23% (13 cases, and 1 with no value). Over amorphous materials of all sorts, they were 1% high and 2% for 50 bond lengths, and 1% high and 13% for 53 coordination numbers. The index did no better than predicting no change. No formation energy or thermal conductivity was compared.", "properties": {"Young's modulus": {"bar": "missed, with an error in a change of 31%, against a bar of 22% and 143% for predicting no change", "least_change_taken_as_resolved": "37%"}, "dielectric constant κ": {"bar": "missed, with an error in a change of 23%, against a bar of 15% and 40% for predicting no change", "least_change_taken_as_resolved": "27%"}, "mean bond length": {"bar": "missed, with an error in a change of 2.7% among films, against a bar of 2% and 22% for predicting no change", "least_change_taken_as_resolved": "4%"}, "mean coordination number": {"bar": "missed, with an error in a change of 13% (15% among films), against a bar of 10% and 69% for predicting no change", "least_change_taken_as_resolved": "17%"}}, "failed": {"refractive index": "an error in a change of 76%, against a bar of 3.5% and 18% for predicting no change"}}, "atoms_in_the_cell": {"C": 50, "Si": 50}, "density_g_per_cm3": 2.591, "youngs_modulus_gpa": 247.24, "mean_coordination": 3.88, "mean_bond_length_angstrom": 1.93, "formation_energy_ev_per_atom": 0.198, "pressure_gpa": -11.21, "bulk_modulus_gpa": 111.823, "shear_modulus_gpa": 109.253, "failures": [], "structure_from_the_learned_potential": {"cubic_cell_side_angstrom": 10.871, "positions_angstrom": {"C": [[3.45, 0.942, 9.995], [9.592, 6.672, 7.924], [7.002, 2.715, 1.578], [6.642, 6.366, 8.541], [1.423, 3.0, 3.28], [7.896, 8.155, 2.897], [2.862, 8.737, 4.495], [6.334, 8.664, 0.047], [0.518, 4.467, 8.57], [7.496, 0.63, 6.818], [5.525, 3.609, 9.558], [0.622, 2.663, 0.011], [10.563, 8.077, 5.035], [8.53, 9.574, 9.104], [8.571, 10.658, 0.926], [9.655, 4.414, 2.043], [4.896, 7.486, 5.929], [9.914, 2.224, 5.837], [10.347, 10.262, 7.138], [10.085, 1.714, 2.69], [0.014, 5.265, 4.944], [9.359, 5.383, 5.196], [7.662, 3.791, 7.433], [5.741, 10.196, 4.692], [4.612, 2.357, 3.949], [5.43, 0.026, 1.586], [1.924, 6.709, 6.934], [4.792, 4.589, 6.544], [3.031, 0.36, 2.631], [5.497, 9.534, 8.098], [9.453, 1.702, 8.954], [2.521, 9.677, 7.645], [4.879, 7.767, 2.7], [3.265, 9.287, 0.151], [1.363, 1.604, 7.939], [6.038, 5.198, 3.739], [1.151, 0.246, 4.926], [0.581, 10.585, 10.045], [8.989, 10.52, 4.289], [6.552, 0.948, 9.743], [6.792, 5.68, 0.883], [8.748, 7.336, 0.08], [0.538, 7.973, 9.511], [8.679, 4.425, 10.103], [4.315, 1.31, 6.931], [7.789, 8.434, 6.214], [7.71, 2.768, 4.331], [0.31, 9.392, 2.292], [2.571, 5.873, 4.368], [2.373, 3.637, 6.025]], "Si": [[6.202, 7.878, 7.268], [2.48, 0.543, 6.838], [1.839, 10.059, 3.541], [10.228, 3.365, 9.705], [6.871, 6.953, 10.363], [1.529, 1.353, 9.865], [4.936, 0.45, 3.35], [0.194, 1.801, 4.335], [9.708, 10.804, 2.439], [0.587, 6.337, 8.327], [8.748, 5.531, 0.688], [5.698, 0.029, 6.605], [1.228, 9.119, 0.208], [10.447, 1.277, 7.42], [7.557, 9.284, 4.43], [6.181, 3.347, 3.41], [9.534, 0.068, 10.064], [8.358, 5.293, 8.448], [1.521, 4.331, 4.501], [9.513, 7.923, 9.405], [0.76, 9.546, 8.433], [4.904, 8.922, 1.157], [3.698, 0.164, 0.836], [4.738, 8.647, 4.427], [2.957, 2.087, 3.176], [3.045, 5.355, 6.268], [8.379, 1.211, 5.209], [6.362, 6.526, 2.534], [4.941, 1.889, 9.32], [10.562, 9.938, 5.353], [0.212, 3.0, 1.724], [3.74, 9.92, 9.129], [8.518, 9.903, 7.298], [3.024, 7.25, 3.228], [6.743, 3.95, 0.096], [1.035, 6.759, 5.232], [6.709, 9.907, 9.491], [6.909, 0.916, 0.801], [7.719, 1.903, 8.303], [9.934, 5.64, 3.383], [7.963, 8.792, 1.089], [5.944, 4.593, 8.07], [8.604, 2.894, 2.635], [1.414, 3.367, 7.538], [10.01, 7.952, 3.174], [4.151, 2.857, 5.891], [2.977, 8.229, 6.413], [9.21, 7.128, 6.126], [8.592, 3.727, 5.759], [5.337, 5.757, 5.247]]}}, "structure_relaxed_by_dft": {"cubic_cell_side_angstrom": 10.871, "positions_angstrom": {"C": [[3.453, 0.94, 9.982], [9.584, 6.676, 7.926], [7.009, 2.714, 1.591], [6.648, 6.374, 8.527], [1.41, 2.987, 3.274], [7.872, 8.14, 2.887], [2.885, 8.737, 4.485], [6.331, 8.663, 0.041], [0.514, 4.466, 8.541], [7.496, 0.64, 6.819], [5.508, 3.633, 9.596], [0.651, 2.661, 0.01], [10.539, 8.08, 5.046], [8.524, 9.58, 9.112], [8.582, 10.656, 0.927], [9.655, 4.406, 2.05], [4.908, 7.5, 5.931], [9.907, 2.216, 5.835], [10.341, 10.26, 7.141], [10.071, 1.703, 2.693], [10.844, 5.259, 4.966], [9.304, 5.389, 5.205], [7.646, 3.766, 7.458], [5.778, 10.235, 4.68], [4.601, 2.357, 3.911], [5.439, 0.019, 1.568], [1.913, 6.705, 6.92], [4.788, 4.587, 6.526], [3.021, 0.349, 2.614], [5.493, 9.546, 8.106], [9.462, 1.708, 8.965], [2.52, 9.675, 7.627], [4.875, 7.771, 2.693], [3.259, 9.286, 0.143], [1.371, 1.6, 7.928], [6.066, 5.222, 3.745], [1.143, 0.231, 4.916], [0.588, 10.578, 10.029], [8.993, 10.517, 4.288], [6.568, 0.958, 9.751], [6.806, 5.685, 0.881], [8.768, 7.348, 0.086], [0.551, 7.961, 9.48], [8.685, 4.422, 10.116], [4.281, 1.283, 6.848], [7.77, 8.45, 6.218], [7.7, 2.766, 4.337], [0.306, 9.378, 2.3], [2.457, 5.879, 4.311], [2.362, 3.632, 6.002]], "Si": [[6.21, 7.891, 7.282], [2.481, 0.544, 6.813], [1.822, 10.064, 3.521], [10.256, 3.365, 9.706], [6.891, 6.956, 10.356], [1.526, 1.355, 9.858], [4.935, 0.46, 3.32], [0.176, 1.782, 4.328], [9.707, 10.799, 2.446], [0.564, 6.322, 8.312], [8.765, 5.541, 0.698], [5.696, 0.042, 6.607], [1.24, 9.116, 0.166], [10.455, 1.279, 7.428], [7.565, 9.288, 4.435], [6.186, 3.348, 3.4], [9.551, 0.076, 10.063], [8.359, 5.287, 8.456], [1.457, 4.303, 4.502], [9.517, 7.933, 9.397], [0.757, 9.543, 8.415], [4.905, 8.946, 1.149], [3.684, 0.17, 0.828], [4.784, 8.712, 4.462], [2.942, 2.078, 3.173], [3.035, 5.345, 6.263], [8.374, 1.213, 5.201], [6.427, 6.555, 2.528], [4.961, 1.911, 9.406], [10.559, 9.943, 5.361], [0.211, 2.971, 1.712], [3.734, 9.933, 9.119], [8.518, 9.912, 7.303], [3.217, 7.212, 3.426], [6.794, 3.946, 0.09], [0.982, 6.756, 5.249], [6.711, 9.911, 9.501], [6.928, 0.919, 0.807], [7.731, 1.905, 8.305], [9.908, 5.622, 3.398], [7.966, 8.803, 1.066], [5.933, 4.587, 8.083], [8.61, 2.887, 2.646], [1.421, 3.365, 7.535], [9.971, 7.943, 3.182], [4.132, 2.849, 5.861], [2.971, 8.213, 6.429], [9.176, 7.136, 6.138], [8.575, 3.711, 5.77], [5.415, 5.768, 5.283]]}}, "run_times": ["melt and quenches on learned NEPs in LAMMPS, and an anneal on PET-MAD-S 1.6, 6 runs (100 atoms): 2,509 to 3,998 s each on 4 vCPUs (AMD EPYC, Intel Xeon).", "r²SCAN+rVV10 relaxation in VASP, 5 runs (100 atoms): 303 to 1,080 s each on 16 vCPUs (AMD EPYC, Intel Xeon).", "r²SCAN response to a field in VASP, with no result: 94 s on 16 vCPUs (AMD EPYC).", "r²SCAN+rVV10 elastic constants in VASP, 5 runs (100 atoms): 445 to 1,063 s each on 16 vCPUs (AMD EPYC, Intel Xeon).", "HSE06 levels in VASP, 3 runs (100 atoms): 75 to 679 s each on 16 vCPUs (AMD EPYC).", "r²SCAN optical spectrum in VASP, 3 runs (100 atoms): 379 to 546 s each on 16 vCPUs (AMD EPYC).", "r²SCAN response to a field in VASP, 2 runs (100 atoms): 1,049 to 1,694 s each on 16 vCPUs (AMD EPYC).", "r²SCAN+rVV10 force constants in VASP, 2 runs (100 atoms): 619 to 676 s each on 16 vCPUs (AMD EPYC, Intel Xeon)."]}